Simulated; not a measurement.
{"formula": "C16H12Cl2CoN8", "space_group": "P-1", "property": "electric field gradients and quadrupole couplings", "method": {"name": "r²SCAN+rVV10", "program": "dft", "known_error": "In our tests on 74 crystals, none a known magnet or with a U, 83 quadrupole couplings lay typically 10% from the measured ones, but small ones can be far off, and in four salts with nearly degenerate d orbitals Fe's Mössbauer splittings were mostly 1.6 to 3 times too large."}, "notes": ["The gradients are for atoms at rest. Vzz is the tensor's principal value of largest size. A coupling is the size of eQVzz/h, for the isotope's tabulated quadrupole moment Q (Stone, IAEA, INDC(NDS)-0833, 2021). A site's number counts its element's sites in the structure's order.", "The gradients are those of the magnetic state, whose order, uneven filling of the orbitals or slight distortion can give a site a gradient or an asymmetry that the structure's symmetry forbids. Where it makes a site's atoms differ, the largest is given. An NQR line leaves out the hyperfine field of that order, which would split it.", "Our tests had no ²H, and no ¹⁴N in a molecule. Where water or a CH₃, NH₃ or NH₄ group turns, a measured coupling is an average, and can be far smaller.", "The remaining notes are on the crystal's structure and ground state.", "Without a U, the gap in r²SCAN+rVV10 of a compound with moments on an open d shell can be several times too narrow.", "r²SCAN+rVV10 can choose the wrong magnetic order, or give one to a crystal that really has none."], "caution": "Some of these results are doubtful; see the notes after them.", "structure": {"cell": {"a": 7.186, "b": 7.44, "c": 8.732, "alpha": 104.83, "beta": 94.56, "gamma": 105.59}, "sites": [["Co", "1a", 0, 0, 0], ["C", "2i", 0.1248, 0.1535, 0.3634], ["C", "2i", 0.2202, 0.6813, 0.9176], ["C", "2i", 0.2361, 0.3801, 0.9247], ["C", "2i", 0.2456, 0.2225, 0.5104], ["C", "2i", 0.3829, 0.132, 0.2291], ["C", "2i", 0.4271, 0.6723, 0.3229], ["C", "2i", 0.4461, 0.2482, 0.5158], ["C", "2i", 0.4854, 0.7992, 0.629], ["N", "2i", 0.1569, 0.8095, 0.913], ["N", "2i", 0.1855, 0.2169, 0.9242], ["N", "2i", 0.1915, 0.1092, 0.2242], ["N", "2i", 0.3132, 0.5561, 0.9205], ["H", "2i", -0.0314, 0.132, 0.3548], ["H", "2i", 0.1837, 0.2539, 0.6196], ["H", "2i", 0.3316, 0.7825, 0.6329], ["H", "2i", 0.4312, 0.0943, 0.1139], ["H", "2i", 0.4227, 0.5216, 0.268], ["H", "2i", 0.4844, 0.757, 0.2427], ["Cl", "2i", 0.1786, 0.6721, 0.3265]], "relaxed_in": "r²SCAN+rVV10", "starting_structure": "a measured one from the Crystallography Open Database"}, "values": {"sites": {"Co": {"Vzz_1e21_V_per_m2": 11.2, "asymmetry": 0.24, "isotope": "59Co", "quadrupole_coupling_size_MHz": 113, "highest_NQR_line_MHz": 24.2}, "C1": {"Vzz_1e21_V_per_m2": 3.14, "asymmetry": 0.72}, "C2": {"Vzz_1e21_V_per_m2": -2.6, "asymmetry": 0.09}, "C3": {"Vzz_1e21_V_per_m2": -2.62, "asymmetry": 0.19}, "C4": {"Vzz_1e21_V_per_m2": 2.61, "asymmetry": 0.11}, "C5": {"Vzz_1e21_V_per_m2": 3.19, "asymmetry": 0.71}, "C6": {"Vzz_1e21_V_per_m2": 4.48, "asymmetry": 0.25}, "C7": {"Vzz_1e21_V_per_m2": 3.5, "asymmetry": 0.4}, "C8": {"Vzz_1e21_V_per_m2": 2.74, "asymmetry": 0.1}, "N1": {"Vzz_1e21_V_per_m2": -2.63, "asymmetry": 0.87, "isotope": "14N", "quadrupole_coupling_size_MHz": 1.3, "highest_NQR_line_MHz": 1.26}, "N2": {"Vzz_1e21_V_per_m2": -2.74, "asymmetry": 0.66, "isotope": "14N", "quadrupole_coupling_size_MHz": 1.35, "highest_NQR_line_MHz": 1.24}, "N3": {"Vzz_1e21_V_per_m2": -7.17, "asymmetry": 0.2, "isotope": "14N", "quadrupole_coupling_size_MHz": 3.54, "highest_NQR_line_MHz": 2.84}, "N4": {"Vzz_1e21_V_per_m2": 7.91, "asymmetry": 0.35, "isotope": "14N", "quadrupole_coupling_size_MHz": 3.91, "highest_NQR_line_MHz": 3.27}, "H1": {"Vzz_1e21_V_per_m2": 2.83, "asymmetry": 0.07, "isotope": "2H", "quadrupole_coupling_size_MHz": 0.196, "highest_NQR_line_MHz": 0.15}, "H2": {"Vzz_1e21_V_per_m2": 2.87, "asymmetry": 0.08, "isotope": "2H", "quadrupole_coupling_size_MHz": 0.199, "highest_NQR_line_MHz": 0.153}, "H3": {"Vzz_1e21_V_per_m2": 2.87, "asymmetry": 0.05, "isotope": "2H", "quadrupole_coupling_size_MHz": 0.199, "highest_NQR_line_MHz": 0.152}, "H4": {"Vzz_1e21_V_per_m2": 2.83, "asymmetry": 0.06, "isotope": "2H", "quadrupole_coupling_size_MHz": 0.195, "highest_NQR_line_MHz": 0.15}, "H5": {"Vzz_1e21_V_per_m2": 2.68, "asymmetry": 0.06, "isotope": "2H", "quadrupole_coupling_size_MHz": 0.185, "highest_NQR_line_MHz": 0.142}, "H6": {"Vzz_1e21_V_per_m2": 2.69, "asymmetry": 0.07, "isotope": "2H", "quadrupole_coupling_size_MHz": 0.186, "highest_NQR_line_MHz": 0.143}, "Cl": {"Vzz_1e21_V_per_m2": 36.0, "asymmetry": 0.04, "Vzz_axis": "along a (towards a neighbouring C)", "isotope": "35Cl", "quadrupole_coupling_size_MHz": 71.2, "highest_NQR_line_MHz": 35.6}}}, "ground_state": {"method": "r²SCAN+rVV10", "program": "dft", "energy_above_hull_meV_per_atom": 307, "magnetic_order": "ferromagnetic", "kind_of_order_is_decided_in_this_method": false}, "notes_on_the_results": {"notes": ["By Löwdin's projections, Cl's p orbital along the axis of Vzz holds 1.29 electrons, and the two across it 1.96 each on average. These counts move charge from anions to cations, so they compare only between sites with like neighbours, and to about 0.03 electron. In our tests such counts followed large changes of a gradient, but not always those of about 10%.", "Where the asymmetry is near 1, Vzz's sign and axis say little.", "The remaining notes are on the crystal's structure and ground state.", "Its volume ends 6% smaller than in the measured structure from which it began. The calculation leaves out thermal and zero-point expansion.", "The magnetic order is undecided, since the lowest states are too close to rank with confidence. The spins lie 7.2 Å or more apart and hardly couple, so they would be paramagnetic at all but the lowest temperatures."]}, "run_times": {"this_property": ["r²SCAN+rVV10 single point with electric field gradients (39 atoms, 120 k-points, spin-polarised): 8.0 min on 16 vCPUs (AMD EPYC).", "r²SCAN+rVV10 single point (39 atoms, 120 k-points, spin-polarised): 10 min on 16 vCPUs (AMD EPYC).", "Together these used 4.8 vCPU-hours."]}}